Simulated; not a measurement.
{"formula": "MgSnTe2", "space_group": "R-3m", "property": "optical response and colour of a metal", "method": {"name": "r²SCAN+rVV10", "program": "dft", "known_error": "In our tests on 21 metals, its reflectance near 633 nm missed the measured one by 4 percentage points in the median, but by 19 to 28 in copper, TiN and AuAl₂, and in an earlier test by 38 in VN."}, "notes": ["The spectrum is that of independent particles, without local fields or spin–orbit coupling. The free electrons' damping isn't calculated, but taken as 0.1 eV. The transitions between bands are smeared by 0.1 eV, and their lifetimes, which would smooth peaks and dips, are left out.", "A reflectance is a flat surface's at normal incidence, and the colour is that of its mirror reflection in daylight. They and ε are means over polarisations. The film is free-standing and has that mean ε, and the sunlight is AM1.5G. The sphere is far smaller than the wavelength, and a value for a range is a mean over photon energy. The dip is the lowest clear local minimum from 390 to 750 nm, and its place is only rough."], "caution": "Some of these results are doubtful; see the notes after them.", "structure": {"cell": {"a": 4.354, "c": 21.33}, "sites": [["Mg", "3a", 0, 0, 0], ["Sn", "3b", 0, 0, 0.5], ["Te", "6c", 0, 0, 0.2569]], "relaxed_in": "r²SCAN+rVV10", "starting_structure": "a calculated one from the Alexandria database"}, "values": {"unscreened_plasma_energy_of_free_electrons_eV": null, "polarisation_of_plasmon_and_onset": "none, as they are those of the mean ε", "lowest_plasmon_eV": null, "interband_onset_eV": 1.47, "reflectance_percent": {"450 nm": 50, "550 nm": 55, "633 nm": 49, "650 nm": 48}, "permittivity_at_633_nm": {"ε1": 29, "ε2": 11}, "dip_in_reflectance": {"wavelength_nm": 490, "reflectance_percent": 44}, "interband_ε2": {"0.5 eV": 0.0, "0.75 eV": 0.0, "1 eV": 0.04, "1.25 eV": 0.29, "1.5 eV": 1.3, "2 eV": 12, "3 eV": 33, "5 eV": 5.8}, "colour_CIELAB": {"L*": 77, "a*": 0, "b*": 3, "C*": 3}, "sunlight_absorbed_by_an_opaque_piece_percent": 54, "daylight_through_a_10_nm_film_percent": 17, "width_of_hyperbolic_range_eV": 0.0, "absorption_of_a_small_sphere_in_water_um2_per_um3": {"400 to 700 nm": 5.6, "700 to 1350 nm": 0.31}, "mean_interband_ε2_from_800_to_2500_nm": 0.26}, "ground_state": {"method": "r²SCAN+rVV10", "program": "dft", "energy_above_hull_meV_per_atom": 54, "magnetic_order": "none"}, "notes_on_the_results": {"notes": ["In this method it is a semimetal, whose few free carriers depend on how the Fermi level is smeared. Their plasma energy comes out about 0.4 eV (0.4 across c and 0.5 along c), which is too rough to count as a value, and the plasmon gets none either.", "Up to 8 eV, the mean ε₂ of the transitions between bands has local peaks of 30 at 2.2 eV, 34 at 3.1 eV, 6.4 at 5.2 eV and 6.4 at 6.3 eV. It first reaches 1 at 1.47 eV.", "Between 0.5 and 5 eV, a small sphere of it in water absorbs with its most prominent peak at 4.84 eV, where its cross-section for each volume is 104 μm² per μm³ and ε is −3.2 + 4.6i for the polarisation that absorbs most. The sphere's plasmon needs ε₁ near −3.5 and a small ε₂.", "From 3.17 eV to 3.39 eV, ε₁ is negative for one polarisation and positive for another. But to count as hyperbolic it has to be larger in size than ε₂ in both, and no such range is 0.05 eV wide. Within that stretch it comes nearest at 3.29 eV, where ε is 3.3 + 28i across c and −3.7 + 34i along c.", "The remaining notes are on the crystal's structure and ground state.", "The ground state's bands, in r²SCAN+rVV10, touch or overlap only slightly, and that functional can close a real gap."]}, "run_times": {"this_property": ["r²SCAN+rVV10 single point with independent-particle optics (4 atoms, 500 k-points, 61 bands, k·p interpolation between the k-points): 26 s on 4 vCPUs (AMD EPYC)."]}}